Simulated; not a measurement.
{"material": "amorphous Hf₇₆Al₁₉Nb₅ oxide", "family": "amorphous high-κ oxides", "design": {"base": "Hf", "second": "Nb", "second_percent": 5, "third": "Al", "third_percent": 19, "fourth": null, "fourth_percent": 0, "nitrogen": 0}, "nominal_atomic_percent": {"Al": 6.48, "Hf": 25.94, "Nb": 1.71, "O": 65.87}, "method": "One cell of this glass, which learned potentials quenched from the melt and DFT then relaxed. One cell's values scatter about the glass's. Springs kept the hot anions from pairing. So fast a quench leaves more disorder than a real glass has, and the composition may really crystallise or unmix. VASP then calculated the cells in r²SCAN+rVV10 at one k-point, without spin. A cell counts as relaxed if no force is over 0.15 eV/Å. A learned potential proposes how the ions follow a strain or a field, and directions in which it slides are pinned. That can leave one cell's modulus a fifth too high. The moduli are Voigt's averages, an upper bound. Neighbours are counted within 1.32 times the cation's usual distance to its three nearest anions, and their means are over the cations. The mean bond length averages each kind of bond's median. The formation energy is from the elements' crystals and molecules, whose runs had their own cutoff and k-meshes, with no correction. The electrons' responses are plain r²SCAN's. The spectrum is of independent electrons on a finer mesh, with the empty bands raised by HSE06's shift. Tauc's line is fitted where α is 30,000 to 200,000 per cm, and no gap is given where it ends well below the cells' lowest transitions. The index is at 633 nm, from ε∞ in a finite field, with that spectrum's dispersion.", "check_against_measurements": {"summary": "Against measurements on dense films and bulk glasses of oxides and oxynitrides, this method's mean error, and its root-mean-square error in a change, were: density 1% low and 5% (45 cases); Young's modulus 18% low and 21% (29 cases); index 1% high and 3% (34 cases); dielectric constant κ 3% low and 37% (76 cases); Tauc gap 13% low and 23% (31 cases, and 1 with no value). Over amorphous materials of all sorts, they were 1% high and 2% for 50 bond lengths, and 1% high and 13% for 53 coordination numbers. No formation energy or thermal conductivity was compared.", "properties": {"density": {"bar": "met", "least_change_taken_as_resolved": "12%"}, "Young's modulus": {"bar": "missed, with an error in a change of 21% (23% among films), against a bar of 11% and 64% for predicting no change", "least_change_taken_as_resolved": "26%"}, "refractive index": {"bar": "missed, with an error in a change of 4.1% among films, against a bar of 3.5% and 19% for predicting no change", "least_change_taken_as_resolved": "7%"}, "dielectric constant κ": {"bar": "missed, with an error in a change of 37% (45% among films), against a bar of 15% and 90% for predicting no change", "least_change_taken_as_resolved": "57%"}, "Tauc gap": {"bar": "missed, with an error in a change of 23%, against a bar of 9% and 39% for predicting no change", "least_change_taken_as_resolved": "26%"}, "mean bond length": {"bar": "missed, with an error in a change of 2.7% among films, against a bar of 2% and 22% for predicting no change", "least_change_taken_as_resolved": "4%"}, "mean coordination number": {"bar": "missed, with an error in a change of 13% (15% among films), against a bar of 10% and 69% for predicting no change", "least_change_taken_as_resolved": "17%"}}}, "atoms_in_the_cell": {"Al": 6, "Hf": 26, "Nb": 2, "O": 66}, "density_g_per_cm3": 8.343, "youngs_modulus_gpa": 138.598, "mean_coordination": 6.147, "mean_bond_length_angstrom": 2.053, "formation_energy_ev_per_atom": -3.573, "static_dielectric_constant": 18.891, "refractive_index": 2.06, "tauc_gap_ev": 4.797, "bulk_modulus_gpa": 130.578, "shear_modulus_gpa": 52.376, "electronic_dielectric_constant": 4.119, "hse06_gap_between_levels_at_gamma_ev": 4.736, "failures": [], "structure_from_the_learned_potential": {"cubic_cell_side_angstrom": 10.64, "positions_angstrom": {"Al": [[10.348, 7.318, 1.204], [7.728, 9.85, 5.284], [9.012, 7.576, 3.571], [7.722, 1.545, 7.631], [4.804, 5.55, 6.219], [3.792, 3.421, 3.855]], "Hf": [[2.701, 1.392, 1.474], [2.568, 6.483, 2.981], [9.952, 4.06, 7.38], [5.904, 7.654, 3.289], [8.047, 6.414, 6.108], [10.632, 10.617, 3.255], [2.38, 8.867, 0.362], [10.388, 3.918, 3.955], [3.754, 8.343, 5.456], [6.077, 3.74, 8.24], [0.38, 8.904, 6.103], [0.239, 7.157, 8.82], [7.617, 9.242, 8.339], [4.804, 4.43, 0.962], [10.292, 10.295, 9.529], [1.834, 5.587, 5.966], [5.963, 7.625, 10.508], [5.318, 0.84, 10.34], [7.889, 9.847, 1.612], [2.392, 3.334, 9.009], [0.307, 1.424, 6.009], [8.277, 5.569, 9.737], [2.607, 0.34, 7.901], [7.184, 2.03, 2.93], [3.52, 6.332, 8.934], [7.741, 5.194, 2.205]], "Nb": [[5.46, 1.074, 5.581], [10.317, 3.028, 0.38]], "O": [[8.675, 4.069, 0.582], [3.46, 6.613, 6.789], [0.116, 3.589, 9.253], [0.542, 10.567, 7.429], [5.094, 9.818, 5.059], [6.66, 0.864, 1.3], [10.17, 6.148, 10.419], [1.236, 10.31, 4.845], [9.285, 4.893, 5.569], [4.194, 4.396, 7.902], [6.923, 0.078, 6.818], [8.861, 0.731, 2.552], [6.419, 2.477, 6.644], [9.271, 2.193, 6.795], [9.754, 8.767, 2.377], [6.512, 1.908, 9.085], [3.255, 4.768, 10.274], [1.628, 2.09, 7.55], [5.127, 7.277, 8.666], [6.385, 3.67, 1.977], [1.414, 10.448, 1.855], [3.767, 1.615, 9.055], [8.679, 0.363, 8.521], [1.29, 5.249, 3.983], [5.295, 6.966, 5.168], [1.564, 5.035, 7.988], [7.528, 7.344, 9.063], [5.295, 2.41, 4.107], [8.137, 3.869, 8.432], [6.47, 5.248, 6.767], [6.13, 4.973, 10.004], [1.486, 7.358, 1.63], [3.606, 4.724, 2.584], [7.612, 8.859, 3.689], [9.654, 6.221, 2.538], [0.311, 3.577, 2.015], [9.681, 7.607, 5.159], [3.663, 4.568, 5.225], [3.941, 7.432, 0.296], [2.031, 7.445, 4.758], [0.233, 8.57, 10.553], [7.568, 6.372, 3.978], [3.914, 7.99, 3.264], [2.755, 2.169, 3.248], [8.462, 3.563, 3.355], [0.825, 7.088, 6.883], [9.307, 5.98, 7.893], [8.521, 9.479, 10.463], [7.1, 0.693, 4.408], [3.791, 10.427, 0.716], [9.793, 8.69, 8.101], [4.421, 2.429, 0.845], [2.125, 7.708, 9.231], [5.761, 6.131, 1.987], [7.784, 6.689, 0.775], [2.712, 9.257, 6.872], [7.556, 8.378, 6.433], [6.157, 8.795, 1.571], [9.495, 10.269, 5.301], [0.722, 3.601, 5.84], [3.825, 1.136, 6.358], [9.988, 1.239, 0.167], [5.982, 9.642, 9.588], [1.774, 10.36, 9.669], [1.732, 2.5, 0.123], [0.011, 1.882, 4.059]]}}, "structure_relaxed_by_dft": {"cubic_cell_side_angstrom": 10.635, "positions_angstrom": {"Al": [[10.337, 7.302, 1.206], [7.723, 9.843, 5.276], [9.01, 7.566, 3.575], [7.718, 1.544, 7.626], [4.801, 5.544, 6.235], [3.785, 3.418, 3.862]], "Hf": [[2.699, 1.386, 1.465], [2.568, 6.479, 2.983], [9.937, 4.046, 7.367], [5.899, 7.667, 3.299], [8.061, 6.419, 6.125], [10.615, 10.616, 3.263], [2.367, 8.86, 0.371], [10.389, 3.922, 3.946], [3.749, 8.34, 5.453], [6.079, 3.742, 8.237], [0.38, 8.904, 6.112], [0.242, 7.148, 8.821], [7.604, 9.241, 8.337], [4.804, 4.432, 0.97], [10.285, 10.288, 9.523], [1.832, 5.593, 5.972], [5.96, 7.613, 10.51], [5.322, 0.839, 10.35], [7.886, 9.84, 1.611], [2.38, 3.327, 9.013], [0.32, 1.429, 6.001], [8.275, 5.569, 9.735], [2.599, 0.333, 7.903], [7.192, 2.034, 2.925], [3.524, 6.335, 8.928], [7.726, 5.196, 2.211]], "Nb": [[5.469, 1.072, 5.57], [10.299, 3.035, 0.373]], "O": [[8.657, 4.07, 0.58], [3.458, 6.623, 6.79], [0.115, 3.579, 9.231], [0.541, 10.577, 7.43], [5.113, 9.796, 5.028], [6.643, 0.853, 1.315], [10.177, 6.123, 10.426], [1.234, 10.318, 4.848], [9.288, 4.895, 5.564], [4.214, 4.426, 7.878], [6.912, 0.08, 6.81], [8.858, 0.744, 2.541], [6.419, 2.482, 6.639], [9.258, 2.185, 6.786], [9.742, 8.755, 2.367], [6.51, 1.907, 9.086], [3.275, 4.747, 10.258], [1.646, 2.092, 7.538], [5.13, 7.301, 8.652], [6.384, 3.664, 1.971], [1.404, 10.437, 1.851], [3.755, 1.615, 9.064], [8.673, 0.359, 8.509], [1.29, 5.252, 3.983], [5.278, 6.948, 5.161], [1.589, 5.049, 8.0], [7.532, 7.343, 9.065], [5.293, 2.414, 4.104], [8.13, 3.869, 8.426], [6.48, 5.251, 6.766], [6.131, 4.994, 10.009], [1.479, 7.351, 1.633], [3.611, 4.721, 2.591], [7.617, 8.86, 3.684], [9.653, 6.205, 2.548], [0.312, 3.575, 2.004], [9.679, 7.603, 5.163], [3.654, 4.572, 5.226], [3.939, 7.404, 0.298], [2.029, 7.439, 4.759], [0.22, 8.555, 10.548], [7.56, 6.384, 3.977], [3.903, 7.991, 3.26], [2.751, 2.166, 3.245], [8.464, 3.572, 3.352], [0.826, 7.089, 6.888], [9.302, 5.972, 7.891], [8.518, 9.481, 10.449], [7.106, 0.691, 4.402], [3.788, 10.41, 0.699], [9.792, 8.683, 8.089], [4.417, 2.425, 0.843], [2.124, 7.715, 9.233], [5.761, 6.134, 1.982], [7.802, 6.697, 0.786], [2.68, 9.247, 6.86], [7.547, 8.378, 6.424], [6.161, 8.785, 1.57], [9.494, 10.257, 5.281], [0.718, 3.594, 5.84], [3.843, 1.104, 6.372], [9.974, 1.241, 0.157], [5.98, 9.643, 9.588], [1.761, 10.355, 9.673], [1.717, 2.506, 0.128], [0.011, 1.885, 4.051]]}}, "run_times": ["melt and quench on the learned potential PET-MAD-S 1.6 (with VASP's single points, to correct its pressure), 6 runs (97 to 100 atoms): 3,635 to 7,437 s each on 4 vCPUs (AMD EPYC, Intel Xeon).", "r²SCAN+rVV10 relaxation in VASP, 6 runs (97 to 100 atoms): 281 to 765 s each on 16 vCPUs (AMD EPYC, Intel Xeon).", "r²SCAN response to a field in VASP, 4 runs (97 to 100 atoms): 1,140 to 2,340 s each on 16 vCPUs (AMD EPYC, Intel Xeon).", "r²SCAN+rVV10 force constants in VASP, 4 runs (97 to 100 atoms): 478 to 1,006 s each on 16 vCPUs (AMD EPYC, Intel Xeon).", "r²SCAN+rVV10 elastic constants in VASP, 6 runs (97 to 100 atoms): 783 to 1,612 s each on 16 vCPUs (AMD EPYC, Intel Xeon).", "HSE06 levels in VASP, 4 runs (97 to 100 atoms): 208 to 294 s each on 16 vCPUs (AMD EPYC).", "r²SCAN optical spectrum in VASP, 4 runs (97 to 100 atoms): 586 to 1,017 s each on 16 vCPUs (AMD EPYC, Intel Xeon)."]}